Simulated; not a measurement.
{"formula": "Ca3Au8Al3", "space_group": "C2/m", "property": "orbital make-up of the electronic states", "method": {"name": "r²SCAN, with Löwdin's projections of the states", "program": "our DFT code", "known_error": "In our tests on 61 crystals, our DFT code and VASP agreed within 0.05 eV on a centre and 1 point on a share nine times in ten, but another choice of orbitals often changes a share by 10 to 60% of itself, and typically moves a centre by 0.1 eV, or by 0.3 for an early metal's d and 0.7 for a metal's p."}, "notes": ["Our DFT code projects the states on free atoms' orbitals, made orthogonal by Löwdin's method, and our own script averages over energy, so counts and shares are approximate.", "A shell's centre is the mean energy of the middle 80% of its filled states, over all its element's atoms, and its marks are the means around their 10% and 90% points. Its count includes its share of the bonds, so a formally empty shell has one too.", "Energies are from the Fermi level, and states are counted down to −12 eV, or −17 for Al 3p. A shell may have gaps between its marks, so its centre is a mean and needn't be a level. Weight in a distant band can pull a mark far out, and the centre too.", "Densities of states are of both spins, and are converged to about 5%, except beside narrow peaks and in dips. Those at the Fermi level are averaged over about 0.1 eV, so beside a steep edge they take in its tail.", "The rest of the states lies in shells that aren't named, such as most elements' outer s, or in no orbital, as between the atoms. Most metals' empty p shells aren't projected on, so their neighbours' counts and shares take in part of that weight.", "The empty d shell of Ca is projected on for the shares, and not for the counts.", "The d shell of Ca is wide enough to take in part of the neighbours' states, so its weight at the Fermi level can be too high.", "These states are calculated without spin–orbit coupling, which would split Au 5d."], "values": {"filled_shells": {"Au 5d": {"electrons_per_atom": 9.7, "centre_eV": -4.97, "lower_mark_eV": -6.4, "upper_mark_eV": -3.5}, "Al 3p": {"electrons_per_atom": 2.6, "centre_eV": -3.55, "lower_mark_eV": -7.1, "upper_mark_eV": -0.4}}, "states_at_the_fermi_level_per_eV_per_atom": 0.37, "mean_states_per_eV_per_atom_in_ranges_from_the_fermi_level": {"−1.5 to 0 eV": 0.32, "−0.3 to 0 eV": 0.35, "0 to 0.3 eV": 0.35, "0 to 1.5 eV": 0.34}, "shares_at_the_fermi_level_percent": {"Al 3p": 33, "Ca 3d": 21, "Au 5d": 12, "the rest": 35}, "states_at_the_fermi_level_per_eV_per_atom_of_its_element": {"Ca 3d": 0.36, "Au 5d": 0.075, "Al 3p": 0.56}}, "structure": {"cell": {"a": 16.345, "b": 4.532, "c": 8.973, "beta": 122.06}, "sites": [["Ca", "2a", 0, 0, 0], ["Ca", "4i", 0.2938, 0, 0.3334], ["Au", "4i", 0.1194, 0, 0.3988], ["Au", "4i", 0.1387, 0, 0.8398], ["Au", "4i", 0.3507, 0, 0.749], ["Au", "4i", 0.4877, 0, 0.3179], ["Al", "2c", 0, 0, 0.5], ["Al", "4i", 0.324, 0, 0.9969]], "relaxed_in": "r²SCAN", "starting_structure": "a calculated one from the Alexandria database"}, "ground_state": {"method": "r²SCAN", "program": "our DFT code", "energy_above_hull_meV_per_atom": 3, "magnetic_order": "none"}, "notes_on_the_results": {"notes": ["Within 1.5 eV of the Fermi level the density of states, per eV and atom and averaged over about 0.1 eV, is highest (0.40) at +1.45 eV. Within 1.5 eV of the Fermi level it is lowest (0.26) at −1.05 eV."]}, "run_times": {"this_property": ["Our DFT code, r²SCAN single point with density of states, 2 runs (14 atoms, 9×9×9 k-mesh, 16×16×16 k-mesh for the density of states): 3.8 to 4.3 min each on 16 vCPUs (AMD EPYC).", "Of these, the runs added for the analysis of the shells (methods run: r²SCAN) used 60 vCPU-minutes.", "Of these, the runs added for the analysis of the Fermi level (methods run: r²SCAN) used 69 vCPU-minutes.", "A calculation may also rest on runs that weren't added for it."]}}